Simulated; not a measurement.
{"formula": "Ca2PdCu", "space_group": "P2_1/m", "property": "surface energy and work function", "of": {"face": "(1 0 0)", "termination": "2 Ca, with PdCu at 0.82 Å beneath it as cut"}, "method": {"name": "r²SCAN on a slab", "program": "dft", "known_error": "In our r²SCAN tests, work functions were 0.2 eV too low on average and up to 0.7 (37 faces of 16 crystals), and five elements' mean surface energies within 21% of measurement; compounds' are untested."}, "notes": ["The surface stress is rough: in our test on one face of a metal, it went from 0.8 to 1.9 N/m with the mesh and the thickness.", "The cut breaks 23.0 Ca–Ca (3.74 to 3.81 Å), 5.8 Ca–Cu (3.17 Å) and 5.8 Ca–Pd (3.17 Å) bonds per nm², for the two new faces together.", "The slab is bare and stoichiometric. A learned potential (PET-OMat) chose its cut and starting positions, from which r²SCAN relaxed it. A reconstruction may have been missed, and no other thickness was tried."], "values": {"surface_energy_J_per_m2": 0.53, "work_function_eV": 2.47, "tensile_surface_stress_averaged_over_directions_N_per_m": 0.7, "outer_atoms_move_out_from_slab_middle_A": {"Ca": -0.02}}, "structure": {"cell": {"a": 5.776, "b": 4.26, "c": 8.164, "beta": 110.72}, "sites": [["Ca", "2e", 0.2151, 0.25, 0.4311], ["Ca", "2e", 0.2205, 0.25, 0.9279], ["Pd", "2e", 0.6291, 0.25, 0.2822], ["Cu", "2e", 0.633, 0.25, 0.783]], "relaxed_in": "r²SCAN", "starting_structure": "a calculated one from the Open Quantum Materials Database", "slab": {"atoms": 24, "thickness_A": 16.2, "surface_cell": {"a": 4.26, "b": 8.16, "gamma": 90.0}}}, "ground_state": {"method": "r²SCAN", "program": "dft", "energy_above_hull_meV_per_atom": 8, "magnetic_order": "none"}, "run_times": {"this_property": ["The learned potential PET-OMat, first guess at the structure, which DFT may not use (8 atoms): 8 s on 4 vCPUs (AMD EPYC).", "The learned potential PET-OMat, screening and relaxations of candidate slabs, 3 runs (at most 112 atoms): from 26 s (1 face) to 2.2 min (14 faces) on 16 vCPUs (AMD EPYC), summing to 3.2 min.", "r²SCAN relaxation in a fixed cell, 4 runs (cell with vacuum): from 17 s to 25 s (both of those: 16 atoms, 63 k-points, 4 steps) on 16 vCPUs (AMD EPYC), summing to 86 s.", "r²SCAN single point, 7 runs: from 15 s (16 atoms, 130 k-points, cell with vacuum) to 66 s (24 atoms, 91 k-points, cell with vacuum) on 16 vCPUs, summing to 4.1 min.", "Together these used 2.3 vCPU-hours.", "These runs were for 4 cuts of its faces together."]}}